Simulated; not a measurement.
{"formula": "OsO2", "space_group": "P4_2/mnm", "property": "relaxed structure and ground state", "method": {"name": "BEEF-vdW", "program": "VASP 6.6.1", "in_general": "The crystal is relaxed with density functional theory in VASP, a plane-wave PAW code, using BEEF-vdW, a nonlocal van der Waals functional that was trained on molecules, solids and surfaces, with spin. DFT starts from a learned potential's guess (PET-MAD or PET-OMat) where that lies near the starting structure, and from the starting structure too where the guess goes far. A few collinear magnetic orders are tried wherever a moment survives, and the relaxation keeps the starting symmetry unless such an order lowers it. All this is at 0 K, for perfectly ordered crystals, without zero-point energy, spin–orbit coupling or a Hubbard U. VASP gives the energies, forces and stresses, and our own optimiser moves the atoms and the cell, with the stress corrected for the finite cutoff."}, "structure": {"cell": {"a": 4.529, "c": 3.226}, "sites": [["Os", "2a", 0, 0, 0], ["O", "4f", 0.3077, 0.3077, 0]], "relaxed_in": "BEEF-vdW", "starting_structure": "a measured one from the Crystallography Open Database", "before_relaxation": {"space_group": "P4_2/mnm", "cell": {"a": 4.5, "c": 3.184}, "sites": [["Os", "2a", 0, 0, 0], ["O", "4f", 0.3081, 0.3081, 0]]}}, "values": {"volume_Å3_per_atom": 11.03, "density_g_per_cm3": 11.16, "formation_energy_eV_per_atom": -0.862, "band_gap_eV": 0.0, "magnetic_order": "none"}, "measured": ["Measured at an unlisted temperature: a = 4.500 Å and c = 3.184 Å (Baur and Khan, Acta Crystallographica B, 1971; COD 9007542). The relaxed volume is 2.6% larger. In the measured cell, the relaxed fractional coordinates put every atom within 0.01 Å of its measured place."], "notes_on_the_results": {"notes": ["Relaxed OsO₂: space group P4_2/mnm, 6 atoms in the primitive cell, 11.03 Å³ per atom, 11.16 g/cm³", "Neighbours: Os has 6 O (2 at 1.97 and 4 at 2.03 Å) [OsO₆ octahedron, angles 75 to 105°]. O has 3 Os (1 at 1.97 and 2 at 2.03 Å). The shortest Os–Os distance is 3.23 Å.", "Formation energy: −0.862 eV per atom, from hcp Os (space group P6_3/mmc) and O₂ molecules.", "Magnetism: no moments. No lower state came from starting with parallel or opposed spins.", "Band gap (BEEF-vdW): none, so it is a metal. The density of states at the Fermi level, averaged over about 0.1 eV, is 0.44 per eV per atom."]}, "run_times": {"this_calculation": ["VASP, BEEF-vdW single point, 10 runs: from 21 s (6 atoms, 72 k-points, spin-polarised, light settings) to 2.0 min (12 atoms, 96 k-points, spin-polarised, light settings) on 16 vCPUs, summing to 10 min.", "The learned potential PET-OMat, finite-difference Hessian to precondition DFT's relaxation, 2 runs (6 atoms): 8 to 9 s each on 4 vCPUs (AMD EPYC).", "VASP, BEEF-vdW relaxation, 2 runs (6 atoms, 3 steps): 98 s (300 k-points) and 1.9 min (648 k-points) on 16 vCPUs.", "VASP, BEEF-vdW single point with band energies (6 atoms, 648 k-points, bands at 176 k-points): 80 s on 16 vCPUs (AMD EPYC).", "Together these used 4.0 vCPU-hours."]}}